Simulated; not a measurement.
{"formula": "CsCuSb2Cl8", "space_group": "P-1", "property": "orbital make-up of the electronic states", "method": {"name": "r²SCAN+rVV10, with Löwdin's projections of the states", "program": "our DFT code", "known_error": "In our tests on 61 crystals, our DFT code and VASP agreed within 0.05 eV on a centre and 1 point on a share nine times in ten, but another choice of orbitals often changes a share by 10 to 60% of itself, and typically moves a centre by 0.1 eV, or by 0.3 for an early metal's d and 0.7 for a metal's p."}, "notes": ["Our DFT code projects the states on free atoms' orbitals, made orthogonal by Löwdin's method, and our own script averages over energy, so counts and shares are approximate.", "A shell's centre is the mean energy of the middle 80% of its filled states, over all its element's atoms, and its marks are the means around their 10% and 90% points. Its count includes its share of the bonds, so a formally empty shell has one too.", "Energies are from the valence-band top, and states are counted down to −12 eV, or −17 for Cs 5p, Sb 5s, Sb 5p and Cl 3p. A shell may have gaps between its marks, so its centre is a mean and needn't be a level. Weight in a distant band can pull a mark far out, and the centre too.", "The shares of the highest filled and the lowest empty state are means over any states that are degenerate with them. Those within 0.3 eV can differ, since a flatter band nearby can outweigh that state.", "The rest of the states lies in shells that aren't named, such as most elements' outer s, or in no orbital, as between the atoms. Most metals' empty p shells aren't projected on, so their neighbours' counts and shares take in part of that weight.", "The empty d shell of Cs isn't projected on, so the other atoms' shares take in part of that weight.", "These states are calculated without spin–orbit coupling, which would split Cs 5p and Sb 5p.", "The remaining notes are on the crystal's structure and ground state.", "r²SCAN binds monovalent Cu in halides too weakly against divalent Cu and the metal, by 0.3 to 0.5 eV for each Cu atom in our tests against measurement. So it makes the real CuCl, CuBr and CuI unstable, and halides with less Cu too stable.", "r²SCAN+rVV10 puts Cu's and Ag's filled d levels too high, so such a compound's gap is typically 1 to 2 eV too narrow, and can close."], "caution": "The crystal's structure or ground state is in some doubt; see the notes after the results.", "structure": {"cell": {"a": 5.636, "b": 8.152, "c": 8.542, "alpha": 74.72, "beta": 85.91, "gamma": 70.07}, "sites": [["Cs", "1a", 0, 0, 0], ["Cu", "1f", 0.5, 0, 0.5], ["Sb", "2i", 0.2905, 0.4524, 0.6891], ["Cl", "2i", 0.1208, 0.772, 0.6771], ["Cl", "2i", 0.1282, 0.5753, 0.3052], ["Cl", "2i", 0.3355, 0.3541, 0.9755], ["Cl", "2i", 0.4806, 0.0693, 0.723]], "relaxed_in": "r²SCAN+rVV10", "starting_structure": "a calculated one from the Alexandria database"}, "values": {"filled_shells": {"Cs 5p": {"electrons_per_atom": 6.0, "centre_eV": -7.66, "lower_mark_eV": -7.7, "upper_mark_eV": -7.4}, "Cu 3d": {"electrons_per_atom": 9.8, "centre_eV": -0.33, "lower_mark_eV": -2.0, "upper_mark_eV": -0.1}, "Sb 5s": {"electrons_per_atom": 1.8, "centre_eV": -8.54, "lower_mark_eV": -14.7, "upper_mark_eV": -1.8}, "Sb 5p": {"electrons_per_atom": 2.1, "centre_eV": null, "lower_mark_eV": null, "upper_mark_eV": -2.5}, "Cl 3p": {"electrons_per_atom": 5.5, "centre_eV": -3.38, "lower_mark_eV": -5.4, "upper_mark_eV": -2.1}}, "shares_within_0.3_eV_of_the_valence_band_top_percent": {"Cu 3d": 77, "Cl 3p": 16, "Sb 5p": 1, "the rest": 5}, "shares_within_0.3_eV_of_the_conduction_band_bottom_percent": {"Sb 5p": 59, "Cl 3p": 24, "Sb 5s": 6, "Cu 3d": 1, "the rest": 11}, "shares_of_the_highest_filled_state_percent": {"Cu 3d": 72, "Cl 3p": 14, "the rest": 13}, "shares_of_the_lowest_empty_state_percent": {"Sb 5p": 60, "Cl 3p": 23, "Sb 5s": 6, "Cu 3d": 2, "the rest": 10}}, "ground_state": {"method": "r²SCAN+rVV10", "program": "our DFT code", "energy_above_hull_meV_per_atom": 43, "magnetic_order": "none"}, "notes_on_the_results": {"notes": ["Part of Sb 5p lies far down, among the s bands, which pull its lower mark down to −15.9 eV, and can pull its centre too, which comes out at −6.04 eV, so neither is given as a value.", "The highest energy at which Cs 5p holds most of the states is −7.57 eV, and the next band begins 1.50 eV above that.", "The remaining notes are on the crystal's structure and ground state.", "The crystal's relaxation moved far from the starting structure."]}, "run_times": {"this_property": ["Our DFT code, r²SCAN+rVV10 single point with density of states (12 atoms, 60 k-points, 616-point k-mesh for the density of states): 77 s on 16 vCPUs (Intel Xeon)."]}}